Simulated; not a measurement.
{"formula": "In4GaI5", "space_group": "I4/m", "property": "orbital make-up of the electronic states", "method": {"name": "r²SCAN+rVV10, with Löwdin's projections of the states", "program": "our DFT code", "known_error": "In our tests on 61 crystals, our DFT code and VASP agreed within 0.05 eV on a centre and 1 point on a share nine times in ten, but another choice of orbitals often changes a share by 10 to 60% of itself, and typically moves a centre by 0.1 eV, or by 0.3 for an early metal's d and 0.7 for a metal's p."}, "notes": ["Our DFT code projects the states on free atoms' orbitals, made orthogonal by Löwdin's method, and our own script averages over energy, so counts and shares are approximate.", "A shell's centre is the mean energy of the middle 80% of its filled states, over all its element's atoms, and its marks are the means around their 10% and 90% points. Its count includes its share of the bonds, so a formally empty shell has one too.", "Energies are from the valence-band top, and states are counted down to −17 eV. A shell may have gaps between its marks, so its centre is a mean and needn't be a level. Weight in a distant band can pull a mark far out, and the centre too.", "The shares of the highest filled and the lowest empty state are means over any states that are degenerate with them. Those within 0.3 eV can differ, since a flatter band nearby can outweigh that state.", "The rest of the states lies in shells that aren't named, such as most elements' outer s, or in no orbital, as between the atoms.", "These states are calculated without spin–orbit coupling, which would split I 5p and In 5p.", "The remaining notes are on the crystal's structure and ground state.", "The gap of a halide in r²SCAN+rVV10 is typically 25 to 35% too narrow, by our tests."], "structure": {"cell": {"a": 10.761, "c": 6.801}, "sites": [["In", "8h", 0.1975, 0.4048, 0], ["Ga", "2a", 0, 0, 0], ["I", "2b", 0, 0, 0.5], ["I", "8h", 0.1032, 0.7157, 0]], "relaxed_in": "r²SCAN+rVV10", "starting_structure": "a calculated one from the Alexandria database"}, "values": {"filled_shells": {"In 5s": {"electrons_per_atom": 1.9, "centre_eV": -3.45, "lower_mark_eV": -5.4, "upper_mark_eV": -0.8}, "In 5p": {"electrons_per_atom": 1.0, "centre_eV": null, "lower_mark_eV": null, "upper_mark_eV": -1.5}, "Ga 4s": {"electrons_per_atom": 2.0, "centre_eV": -4.33, "lower_mark_eV": -5.9, "upper_mark_eV": -1.1}, "Ga 4p": {"electrons_per_atom": 1.1, "centre_eV": null, "lower_mark_eV": null, "upper_mark_eV": -1.7}, "I 5p": {"electrons_per_atom": 5.2, "centre_eV": -2.94, "lower_mark_eV": -5.0, "upper_mark_eV": -1.2}}, "shares_within_0.3_eV_of_the_valence_band_top_percent": {"I 5p": 48, "In 5s": 40, "Ga 4s": 5, "In 5p": 5, "Ga 4p": 1, "the rest": 2}, "shares_within_0.3_eV_of_the_conduction_band_bottom_percent": {"In 5p": 65, "Ga 4p": 15, "I 5p": 3, "In 5s": 1, "the rest": 16}, "shares_of_the_highest_filled_state_percent": {"I 5p": 51, "In 5s": 41, "Ga 4s": 6, "In 5p": 1, "the rest": 1}, "shares_of_the_lowest_empty_state_percent": {"In 5p": 67, "Ga 4p": 14, "the rest": 18}}, "ground_state": {"method": "r²SCAN+rVV10", "program": "our DFT code", "energy_above_hull_meV_per_atom": 81, "magnetic_order": "none"}, "notes_on_the_results": {"notes": ["Part of In 5p lies far down, among the s bands, which pull its lower mark down to −13.1 eV, and can pull its centre too, which comes out at −4.35 eV, so neither is given as a value.", "Part of Ga 4p lies far down, among the s bands, which pull its lower mark down to −13.0 eV, and can pull its centre too, which comes out at −4.29 eV, so neither is given as a value.", "The remaining notes are on the crystal's structure and ground state.", "The crystal's relaxation began in space group I4 with 10 atoms in the primitive cell, and ended within 0.03 Å of the higher symmetry of space group I4/m."]}, "run_times": {"this_property": ["Our DFT code, r²SCAN+rVV10 single point with density of states (10 atoms, 5×5×5 k-mesh, 10×10×10 k-mesh for the density of states): 97 s on 16 vCPUs (Intel Xeon)."]}}